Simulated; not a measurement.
{"formula": "LaLuO3", "space_group": "Pnma", "property": "infrared spectrum", "method": {"name": "r²SCAN, from the harmonic vibrations at Γ and the Born charges", "program": "dft", "known_error": "In our tests of r²SCAN on 200 measured infrared and Raman lines of 41 crystals, half of the frequencies were within 1.6% and nine in ten within 7%, soft ones worst, but no intensity was compared with a measurement."}, "notes": ["By symmetry, the optical modes are 7Ag + 5B1g + 7B2g + 5B3g, seen in Raman spectra alone; 9B1u + 7B2u + 9B3u, seen in infrared spectra alone; and 8Au, seen in neither.", "The lines are at their harmonic, transverse frequencies. Stability away from Γ wasn't calculated. Only some are described one by one, mostly the strongest. Intensities are areas, averaged over directions and for a mole of the formula as it's written. A relative one has the largest as 100, and is null where symmetry forbids the line. Brackets give the direction of the field that is absorbed. Only the main shares of the kinetic energy are given. A line with no motion named may still stretch bonds.", "The remaining notes are on the crystal's structure and ground state.", "The gap in r²SCAN is typically 20 to 30% too narrow, by our tests."], "caution": "Some of these results are doubtful; see the notes after them.", "structure": {"cell": {"a": 6.007, "b": 8.373, "c": 5.819}, "sites": [["La", "4c", 0.049, 0.25, 0.4856], ["Lu", "4a", 0, 0, 0], ["O", "4c", 0.4496, 0.25, 0.6199], ["O", "8d", 0.1964, 0.5637, 0.6947]], "relaxed_in": "r²SCAN", "starting_structure": "a calculated one from the Materials Project"}, "values": {"infrared_active_lines": 25, "strongest_line_cm-1": 223, "its_intensity_km_per_mol": 740, "total_intensity_km_per_mol": 4557, "highest_polar_longitudinal_frequency_cm-1": 599, "lines": [{"frequency_cm-1": 76, "symmetry": "Au", "relative_intensity": null, "raman_active": false, "kinetic_energy": "Lu 45%, La 32%, O 23%"}, {"frequency_cm-1": 82, "symmetry": "B2u (∥ b)", "relative_intensity": 23, "raman_active": false, "kinetic_energy": "Lu 44%, O 43%"}, {"frequency_cm-1": 125, "symmetry": "B1u (∥ c)", "relative_intensity": 31, "raman_active": false, "kinetic_energy": "La 43%, Lu 31%, O 25%"}, {"frequency_cm-1": 198, "symmetry": "B1u (∥ c)", "relative_intensity": 39, "raman_active": false, "kinetic_energy": "O 50%, Lu 36%"}, {"frequency_cm-1": 217, "symmetry": "B1u (∥ c)", "relative_intensity": 26, "raman_active": false, "kinetic_energy": "Lu 41%, La 36%, O 22%"}, {"frequency_cm-1": 223, "symmetry": "B3u (∥ a)", "relative_intensity": 100, "raman_active": false, "kinetic_energy": "O 73%, Lu 17%"}, {"frequency_cm-1": 299, "symmetry": "B2u (∥ b)", "relative_intensity": 92, "raman_active": false, "kinetic_energy": "O 92%"}, {"frequency_cm-1": 320, "symmetry": "B1u (∥ c)", "relative_intensity": 98, "raman_active": false, "kinetic_energy": "O 94%"}, {"frequency_cm-1": 449, "symmetry": "B3u (∥ a)", "relative_intensity": 42, "raman_active": false, "kinetic_energy": "O 98%", "motion": "stretches Lu–O"}, {"frequency_cm-1": 633, "symmetry": "B3g", "relative_intensity": null, "raman_active": true, "kinetic_energy": "O 100%", "motion": "stretches Lu–O"}], "all_absorbing_lines_cm-1": [76, 82, 85, 111, 125, 136, 144, 156, 165, 195, 198, 208, 217, 223, 244, 291, 299, 320, 339, 436, 441, 441, 449, 470, 488], "their_relative_intensities": [3, 23, 2, 13, 31, 20, 3, 7, 19, 19, 39, 16, 26, 100, 1, 0, 92, 98, 18, 8, 11, 2, 42, 10, 14]}, "ground_state": {"method": "r²SCAN", "program": "dft", "energy_above_hull_meV_per_atom": 0, "magnetic_order": "none"}, "notes_on_the_results": {"notes": ["The second strongest line, at 320 cm⁻¹, is 98% as strong as the strongest, so a small error could make them change places.", "The Born charges, as means over directions and each element's atoms, are 4.15 for La, 3.80 for Lu and −2.65 for O."]}, "run_times": {"this_property": ["r²SCAN DFPT Γ-point phonons, permittivity and Born charges with their ground state (20 atoms, 36 k-points, 144-point k-mesh for the field's response in a reduced basis): 18 min on 16 vCPUs (Intel Xeon)."]}}